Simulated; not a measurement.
{"formula": "ScTiFe2", "space_group": "P4/mmm", "property": "magnetic ground state among collinear orders", "method": {"name": "r²SCAN", "program": "dft", "known_error": "On metals of V to Ni other than oxides and halides in our tests, it told rightly whether a magnet has a net moment or is an antiferromagnet in 82 of 96, made strong magnets' net moments 14% too large on average, and gave moments to 13 of 22 that have no magnetic order. Its competing phases and elements may have used any of our builds. Put on one zero, their energies agreed within 0.13 meV per atom in nine of ten, but about one magnetic run in fifty ended in another state."}, "notes": ["The moments are spins alone, and a site's is that within a sphere whose radius is about 0.4 of its atom's shortest bond.", "Moments that are too large can reverse the polarisation's sign, as they do in iron.", "r²SCAN puts the magnetic metals Cr, Fe and Co too low in energy beside many of their compounds, so one that has been made can seem unstable, most of all where that element is among its competing phases.", "In our tests r²SCAN made most magnetic metals' net moments too large, a few by over half. A weak moment can be several times too large, and even a large one may not be real."], "caution": "Some of these results are doubtful; see the notes after them.", "values": {"magnetic_order": "ferrimagnetic", "kind_of_order_is_decided_in_this_method": true, "net_moment_μB_per_formula_unit": 2.44, "magnetisation_T": 0.46, "site_moments_μB": {"Sc": -0.47, "Ti": -0.92, "Fe": 2.42}, "spin_polarisation_at_fermi_level_percent": -43, "list_of_orders": [{"order": "the ground state's order (spins opposed in all of the Fe–Ti pairs at 2.60 Å, none of the Fe–Fe pairs at 2.68 Å, none at 3.14 Å and none at 3.54 Å)", "energy_meV_per_magnetic_atom": 0}, {"order": "spins opposed in all of the Fe–Ti pairs at 2.60 Å, none of the Fe–Fe pairs at 2.68 Å, none at 3.14 Å and all at 3.54 Å", "energy_meV_per_magnetic_atom": 37}, {"order": "spins opposed in none of the Fe–Fe pairs at 2.68 Å, half at 3.14 Å and none at 3.54 Å (no moment on Ti)", "energy_meV_per_magnetic_atom": 58}]}, "structure": {"cell": {"a": 3.149, "c": 6.207}, "sites": [["Sc", "1a", 0, 0, 0], ["Ti", "1b", 0, 0, 0.5], ["Fe", "2h", 0.5, 0.5, 0.2848]], "relaxed_in": "r²SCAN", "starting_structure": "a calculated one from the Alexandria database"}, "ground_state": {"method": "r²SCAN", "program": "dft", "energy_above_hull_meV_per_atom": 138}, "notes_on_the_results": {"notes": ["By their coarse meshes of k-points, the list's energies can be several meV off.", "The polarisation is averaged over about 0.1 eV, and is negative since it favours the minority spin.", "This is the lowest state found from 15 collinear starts. The list's distances and energies, per Fe, are from rougher runs with fewer k-points, on the structure relaxed from parallel spins. Some spins of a parallel start turned over by themselves, so there is no relaxed parallel state to compare with. The list leaves out further states, from +133 up."]}}